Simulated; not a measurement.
{"formula": "RuSb2", "space_group": "Pnnm", "property": "the band gap in LAK, TASK, mTASK or HLE17, semilocal stand-ins for a hybrid", "method": {"name": "a meta-GGA made for gaps, starting from the crystal as relaxed in r²SCAN", "program": "VASP 6.6.1", "settings": {"functional": "LAK"}, "run_in": "LAK", "in_general": "Each meta-GGA is self-consistent on the ground state's structure and magnetic order, without spin–orbit coupling. In our tests against measured gaps, mean errors for s–p semiconductors and wide-gap insulators were: TASK +0.1 and −0.5 eV, mTASK +0.4 and +0.5, LAK −0.2 and −2.4, HLE17 −0.3 and −1.7, and r²SCAN −0.6 and −2.5. All were low for oxides with empty d shells, and TASK averaged −0.7 in oxides and fluorides. VASP gives the levels, and our own scripts find the band edges. Any check in GPAW calls Libxc through a wrapper of our own for LAK and HLE17, and makes some of its PAW files afresh."}, "values": {"band_gap_in_LAK_in_eV": 0.24, "excess_of_the_least_direct_gap_over_the_band_gap_in_LAK_in_eV": 0.45}, "structure": {"cell": {"a": 5.979, "b": 6.714, "c": 3.214}, "sites": [["Ru", "2a", 0, 0, 0], ["Sb", "4g", 0.1825, 0.3588, 0]], "relaxed_in": "r²SCAN", "starting_structure": "a measured one from the Crystallography Open Database"}, "notes_on_the_results": {"notes": ["Band gap in LAK, by VASP, on the structure that r²SCAN gave: 0.24 eV, indirect, from the zone-boundary point k = (0.5, 0.5, 0.5) to a point near k = (0, 0, 0.28). The least direct gap is 0.69 eV, at a point near k = (0, 0.31, 0.27). Here k is in the reciprocal axes of the conventional cell.", "Band gap in r²SCAN itself, by our DFT code in the ground state: 0.15 eV, indirect, from the zone-boundary point k = (0.5, 0.5, 0.5) to a point near k = (0, 0, 0.28)."]}, "run_times": {"this_calculation": ["VASP, LAK ground state and band-edge search (6 atoms, 160 k-points): 1.8 min on 16 vCPUs (AMD EPYC)."]}}